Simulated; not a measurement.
{"molecule": "BHF", "what": "The cross section and rate for the ionisation of fluorohydridoboron by electrons, with its polarisability, in the gas", "formula": "HBF", "about": "Each species is calculated as one molecule in vacuum, in its lowest form found. Molecules are chosen to fill series, and some have never been made.", "series": ["The ions of MHF, in the gas", "The ions of BFX, in the gas", "The ions of BHX, in the gas", "The ions of BHₙF, in the gas", "The ions of BH₂₋ₙFₙ, in the gas", "The ions of BHFₙ, in the gas"], "method": {"structure": "The lowest form found of the neutral, a doublet, from starts that the learned potential OrbMol-v2 proposed. It was relaxed in ωB97X-D3(BJ), in PySCF.", "cross_section": "The binary-encounter-Bethe (BEB) model of Kim and Rudd (Phys. Rev. A 50, 3954), a formula with no fitted constant, on the binding and kinetic energies of Hartree–Fock orbitals from PySCF 2.15.1. Those are in def2-TZVP. The level with the largest share (100%) of the orbital that ωB97X-D3(BJ)'s ion lacks is moved to ωB97M-V's vertical ionisation energy, as is any that lies above that, and the others keep Hartree–Fock's energies, which are often too deep. The rates depend strongly on those levels, so they're rougher than the peak. It's the total over all the ions that a collision gives, but leaves out excitation followed by autoionisation. Orbitals of like energies are listed together.", "on_G₀W₀'s_levels": "The same sum, on ωB97X-D3(BJ)'s orbitals in that basis, with their binding energies from PySCF's G₀W₀ (density-fitted, by analytic continuation), and with no level moved. Each estimates a band of the photoelectron spectrum, without spin–orbit coupling, though beyond about 20 eV a real band often breaks up into satellites. Levels that DFT puts deeper than 40 eV only keep DFT's energies, and are marked so. A level's make-up is Löwdin's, in the free atoms' orbitals. Each spin has levels of its own, which only roughly stand for the ion's multiplets.", "dipole_and_polarisability": "ωB97M-V without its VV10 term, in PySCF, with all electrons in x2c-TZVPPall and diffuse functions. The polarisability is the electronic part alone, from the dipole in small static fields."}, "checks_against_measurements": ["On 13 measured peak cross sections of main-group molecules (etchants, CO2 and halides of Si, Ga, Ge and Sn), BEB on Hartree–Fock's levels is off by a mean of 1.54 Å² (20.6%), and it misses the limits that were set beforehand (20% in values, 50% in their differences, and 85% of those with the right sign). Its mean signed error is -9.8%, and its largest is 3.71 Å². Its differences between related molecules are 38% off, and 10 of the 11 that are clearly not zero have the right sign. On those 13, BEB on G₀W₀'s levels is off by 22.7%, and misses the limits too. On 7 more (alcohols, oxides of nitrogen and C2H2), which are too few to judge, the two are off by 12.5% and 20.6%, or 16.1% and 19.5% with a rough value for SiMe4.", "The rates, and the cross sections away from the peak, aren't checked.", "On 240 measured photoelectron bands up to 20 eV, of 50 small closed-shell molecules with no metal (matched in order), G₀W₀ is off by a mean of 0.24 eV (1.6%) and at most 1.0 eV, which passes the limit of 3% that was set beforehand. On 58 measured first bands of closed shells, many with heavy atoms, G₀W₀ is off by a mean of 0.15 eV (1.3%) and at most 0.5 eV, which passes the limit of 3% that was set beforehand. Radicals' aren't checked.", "On 16 measured polarisabilities (of hydrides, halides, three metallocenes and OsO4), ωB97M-V is off by a mean of 0.31 Å³ (3.6%), which passes the limit of 6% that was set beforehand, as do its trends. It had no case like this one, so this counts as unchecked."], "vertical_ionisation_energy_eV": {"ωB97M-V": 9.07, "PBE0-D3(BJ)": 9.37, "r²SCAN-D4": 9.4, "B2GP-PLYP-D3(BJ)": 9.22, "CCSD(T)": 9.17}, "Hartree–Fock_orbitals_[binding_eV,kinetic_eV,electrons]": [[9.9, 30.9, 1, "moved to the ionisation energy"], [15.5, 32.3, 1], [16.7, 33.7, 1], [18.9, 78.5, 3], [19.8, 76.2, 1], [21.8, 78.2, 2], [44.5, 103.5, 2], [209.1, 296.9, 2], [716.3, 1013.3, 2]], "BEB_cross_section_Å²": {"10 eV": 0.0791, "12 eV": 0.253, "15 eV": 0.477, "20 eV": 0.929, "30 eV": 1.92, "50 eV": 2.83, "70 eV": 3.12, "100 eV": 3.15, "200 eV": 2.66, "500 eV": 1.66, "1000 eV": 1.04}, "its_peak": {"eV": 88, "Å²": 3.17}, "BEB_rate_coefficient_for_Maxwellian_electrons_m³_per_s": {"kT = 2 eV": {"value": 1.1e-16, "with_the_methods'_highest_and_lowest_ionisation_energies": [9e-17, 1.1e-16]}, "kT = 3 eV": {"value": 7.2e-16, "with_the_methods'_highest_and_lowest_ionisation_energies": [6.2e-16, 7.2e-16]}, "kT = 5 eV": {"value": 4e-15, "with_the_methods'_highest_and_lowest_ionisation_energies": [3.6e-15, 4e-15]}, "kT = 10 eV": {"value": 2e-14, "with_the_methods'_highest_and_lowest_ionisation_energies": [1.9e-14, 2e-14]}}, "on_G₀W₀'s_levels": {"G₀W₀_levels_[binding_eV,kinetic_eV,electrons,make-up]": [[9.3, 33.0, 1, "53% B 2p, 23% B 2s"], [15.0, 41.0, 1, "38% H 1s, 26% F 2p"], [15.9, 41.8, 1, "35% H 1s, 27% F 2p"], [17.3, 69.4, 1, "75% F 2p"], [17.3, 80.0, 2, "90% F 2p"], [17.9, 69.6, 1, "75% F 2p"], [20.1, 78.4, 2, "77% F 2p"], [38.8, 104.3, 2, "82% F 2s"], [188.7, 296.4, 2, "100% B 1s", "DFT's"], [674.9, 1012.8, 2, "100% F 1s", "DFT's"]], "BEB_cross_section_Å²": {"10 eV": 0.0541, "12 eV": 0.213, "15 eV": 0.422, "20 eV": 0.958, "30 eV": 2.03, "50 eV": 3.01, "70 eV": 3.32, "100 eV": 3.36, "200 eV": 2.85, "500 eV": 1.78, "1000 eV": 1.11}, "its_peak": {"eV": 88, "Å²": 3.38}, "BEB_rate_coefficient_for_Maxwellian_electrons_m³_per_s": {"kT = 2 eV": 9.5e-17, "kT = 3 eV": 6.5e-16, "kT = 5 eV": 3.9e-15, "kT = 10 eV": 2.1e-14}, "agreement": "Its first level, at 9.29 eV, is 2% above ωB97M-V's vertical ionisation energy. Its peak is 7% above that on Hartree–Fock's levels, and its rate at kT = 3 eV is 9% below theirs."}, "in_ωB97M-V": {"dipole_moment_D": 0.62, "mean_polarisability_Å³": 3.03}, "atoms_in_ωB97X-D3(BJ)_Å": "B 0.000 0.000 0.000; H -1.147 -0.278 0.253; F 0.687 -0.704 -0.862", "run_times": ["ωB97X-D3(BJ) relaxations of a neutral species, with its vibrations, and its single points in four functionals and with spin–orbit coupling, and its ions at that structure, its Hartree–Fock orbitals and its dipole in small fields, in PySCF (3 atoms): 65 s on 4 vCPUs (AMD EPYC).", "ωB97X-D3(BJ) single points of a neutral and its cation, with the neutral's Hartree–Fock orbitals and G0W0 levels, in PySCF (3 atoms): 9 s on 4 vCPUs (Intel Xeon)."]}